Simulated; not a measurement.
{"property": "core-level binding energies and their shifts (XPS)", "surface": "Ru(0001), with a quarter layer of O in hcp hollows (2×2)", "species": "Hf(OMe)4 (tetramethoxohafnium), adsorbed whole. Its Hf is bonded to 1 O and 1 Ru of the surface; 2 of its O are each bonded to 1 Ru of the surface.", "structure_from": "r²SCAN+rVV10 in our DFT code relaxed it, after a search with a learned potential. It's the lowest structure found in which the adsorbate stays whole, and its reactions, which may lead lower, weren't searched for. In that functional it lies at -2.90 eV from the clean slab and the free adsorbate.", "series": ["Core levels after adsorption of compounds of Hf on Ru(0001), with a quarter layer of O in hcp hollows (2×2), changing the ligands", "Core levels after adsorption of Hf(OMe)4 on metals with adsorbed O, changing the metal, with its usual cover of O", "Core levels after adsorption of Hf(OMe)4 on the metals, nitrides and oxides that meet in selective deposition, changing the surface", "Core levels after adsorption of Hf(OMe)4 on Ru(0001), changing how the surface is ended"], "slab": "The slab was cut from the bulk crystal, with 4 atomic layers. The lowest 2 are held at the bulk's places. Here its cell has 64 Ru, 8 O, Hf, 4 C and 12 H in all, on 1.01 nm², which makes 0.99 of the added species per nm².", "definition": "A binding energy is the energy that takes one electron out of that atom's core shell, with the other electrons relaxed and the nuclei held, as in the main line of an X-ray photoelectron spectrum (XPS). It counts from the Fermi level. For a shift from a gas, the clean face's work function is added. A shift is this line less the other, so that a positive one is a higher binding energy. Its initial-state part is the change in the depth of the shell's Kohn–Sham level without a hole, and its final-state part is the rest, which is negative where the hole is better screened. Satellites, multiplets and vibrations are left out.", "method": "Plane-wave PAW DFT in VASP 6.6.1, in r²SCAN, RPBE and PBEsol, all on that one structure, with a cutoff of 450 eV, real-space projectors, Gaussian smearing of 0.15 eV, a shifted 3×3 mesh, and the Coulomb kernel cut off across the vacuum. The PAW files are Ru, O, Hf_sv_GW, C and H. Each energy is the difference of two self-consistent total energies, with and without the hole (ΔSCF). The hole is spherical and has no spin, and the rest of the core is frozen. The runs have no spin. The electron goes to the Fermi level. Our own classical correction, for a charge and its mirror image with the calculated dipole, takes out the repulsion of the hole's periodic images. Charges are Bader's, from critic2, and count the hole's own. They're only a rough guide to a shift, since a hole makes its atom's basin swell, and the border between two atoms of one element moves easily. So a species' gain of Bader electrons overstates what the hole draws from the slab, most of all where its atom is bonded to the surface. A bond here is a distance within about 0.4 Å of the sum of two covalent radii.", "scale": "The calculation gives only differences, so each functional is made to match one measured line of each element, which no shift depends on: Hf 4f7/2 at 14.2 eV from the Fermi level in hafnium (as given by the X-Ray Data Booklet); O 1s at 539.9 eV in H2O gas (as given by Ozaki et al., 2016); C 1s at 290.84 eV in CH4 gas (as given by Wang and Chong, 2025); Ru 3d5/2 at 280 eV from the Fermi level in ruthenium (as given by the X-Ray Data Booklet).", "known_errors": "Our lab check was on faces of metals, clean and with atoms or small molecules. r²SCAN missed 19 measured shifts of the substrate's own top atoms by 0.07 eV on average, or 20% of their mean size (RPBE by 0.06 eV and PBEsol by 0.06 eV), and by 0.1 at most, and had the right sign in 15 of the 15 of 0.2 eV or more. It missed 34 binding energies by 0.20 eV on average, or 0.05% (RPBE by 0.26 eV and PBEsol by 0.27 eV), and by 0.7 at most. In a change of those from one species or surface to another it missed by 0.29 eV, or 23% of the changes' mean size. That met our own marks. It had no case like this one, with such a species on this sort of substrate, so these values' errors may be larger. A transition metal's own line in a compound is less sure: r²SCAN missed 6 measured shifts of Ti, Cr, Fe and Co between gases by 0.45 eV on average, or 18% (HSE06 by 0.30 eV). The scale of Hf is set in a metallic crystal, and carries over to other materials less well. On such scales r²SCAN's binding energies of gases were off from measurements by -0.1 to +0.1 eV for Sn, -1.2 to -0.3 eV for Ti, -1.1 to -0.3 eV for Cr, +0.3 to +0.4 eV for Fe and +0.2 to +0.9 eV for Co (at most 0.3%), and no other element was tested. A distance between such a line and another element's has that error too, and shifts between like compounds should be surer. On the molecules by which we chose the PAW files, r²SCAN's shifts differed on average from those of all-electron PySCF, whose whole core relaxes, by 0.04 eV for Hf (2%; 3 molecules; 0.25 eV in the final-state part alone), 0.03 eV for O (2%; 8 molecules; 0.05 eV in the final-state part alone), 0.05 eV for C (1%; 10 molecules; 0.03 eV in the final-state part alone) and 0.34 eV for Ru (5%; 3 molecules; 0.07 eV in the final-state part alone). In tests on Al, Cu or Ru, a line moved by 0.02 eV on average and 0.07 at most with the holes twice as far apart, at the same coverage (6 holes, in PBEsol); by 0.01 eV on average and 0.02 at most with a finer k-mesh (6 holes, in PBEsol); by 0.04 eV on average and 0.14 at most with a cutoff of 600 eV and exact projectors (6 holes, in r²SCAN). At the top of a tall species the holes' distance moved one by 0.11 eV. No thicker slab of a metal was tested. No shift of a surface species from a free molecule was checked against measurements, and such a one also has the error of the face's vacuum level. The lines are for this coverage, and include the field of the species in the other cells. In three PBEsol tests outside metals, a quarter of the coverage moved a line by 0.14 to 0.37 eV, or 14 to 27% of the species' change to the vacuum level. A line also depends on its structure: bonds 0.02 Å shorter moved one molecule's Hf 4f by 0.22 eV.", "substrate": {"about": "Its own lines are of a hole in a supercell of 96 atoms of the bulk crystal, at the slab's calculated lattice. The scales' crystals have lattices of their own, so even a pure metal's line can differ a little from the one that sets its scale.", "binding_energy_eV": {"Ru 3d5/2": {"r²SCAN": 279.99, "RPBE": 280.0, "PBEsol": 279.99}}, "clean_face's_work_function_eV": {"r²SCAN": 5.21, "RPBE": 5.02, "PBEsol": 5.3}, "work_function_with_the_species_in_r²SCAN_eV": 4.46}, "lines": [{"line": "Hf 4f7/2", "atom": "Hf1", "which_is": "Hf in Hf(OMe)4, bonded to 4 O, and to O and Ru of the surface", "atoms_like_it_with_itself": 1, "bond_lengths_ang": {"O": [1.91, 1.92, 2.15, 2.15], "surface O": [2.2], "surface Ru": [2.79]}, "height_over_the_clean_face's_outermost_heavy_atom_ang": 1.5, "binding_energy_eV": {"r²SCAN": 15.5, "RPBE": 15.38, "PBEsol": 15.22}, "shifts": [{"from": "free Hf(OMe)4's Hf bonded to 4 O", "eV": {"r²SCAN": -0.82, "RPBE": -0.85, "PBEsol": -0.68}, "initial-state_part_in_r²SCAN_eV": 1.5, "final-state_part_in_r²SCAN_eV": -2.32}], "in_r²SCAN": {"bader_charge_without_and_with_the_hole_e": [2.51, 2.51], "species'_gain_of_bader_electrons_with_the_hole": 0.72, "correction_for_the_hole's_images_already_included_eV": -0.04}}, {"line": "O 1s", "atom": "O2", "which_is": "O in Hf(OMe)4, bonded to C and Hf, and to Ru of the surface", "atoms_like_it_with_itself": 2, "bond_lengths_ang": {"C": [1.43], "Hf": [2.15], "surface Ru": [2.16]}, "height_over_the_clean_face's_outermost_heavy_atom_ang": 0.9, "binding_energy_eV": {"r²SCAN": 530.86, "RPBE": 530.9, "PBEsol": 531.04}, "shifts": [{"from": "free Hf(OMe)4's O bonded to C and Hf", "eV": {"r²SCAN": -0.82, "RPBE": -0.86, "PBEsol": -0.66}, "initial-state_part_in_r²SCAN_eV": 1.78, "final-state_part_in_r²SCAN_eV": -2.6}], "in_r²SCAN": {"bader_charge_without_and_with_the_hole_e": [-1.17, -0.73], "species'_gain_of_bader_electrons_with_the_hole": 0.45, "correction_for_the_hole's_images_already_included_eV": -0.03}}, {"line": "C 1s", "atom": "C3", "which_is": "C in Hf(OMe)4, bonded to 3 H and O", "atoms_like_it_with_itself": 4, "bond_lengths_ang": {"H": [1.09, 1.1, 1.1], "O": [1.4]}, "height_over_the_clean_face's_outermost_heavy_atom_ang": 2.4, "binding_energy_eV": {"r²SCAN": 285.84, "RPBE": 285.86, "PBEsol": 285.75}, "shifts": [{"from": "free Hf(OMe)4's C bonded to 3 H and O", "eV": {"r²SCAN": -0.93, "RPBE": -0.99, "PBEsol": -0.89}, "initial-state_part_in_r²SCAN_eV": 0.84, "final-state_part_in_r²SCAN_eV": -1.77}], "in_r²SCAN": {"bader_charge_without_and_with_the_hole_e": [0.54, -0.55], "species'_gain_of_bader_electrons_with_the_hole": 0.36, "range_of_the_like_atoms'_initial-state_shifts_from_this_one_eV": [0.0, 0.11], "correction_for_the_hole's_images_already_included_eV": -0.14}}, {"line": "O 1s", "atom": "O4", "which_is": "O in Hf(OMe)4, bonded to C and Hf", "atoms_like_it_with_itself": 2, "bond_lengths_ang": {"C": [1.41], "Hf": [1.92]}, "height_over_the_clean_face's_outermost_heavy_atom_ang": 3.0, "binding_energy_eV": {"r²SCAN": 531.04, "RPBE": 531.08, "PBEsol": 531.16}, "shifts": [{"from": "free Hf(OMe)4's O bonded to C and Hf", "eV": {"r²SCAN": -0.64, "RPBE": -0.67, "PBEsol": -0.54}, "initial-state_part_in_r²SCAN_eV": 1.02, "final-state_part_in_r²SCAN_eV": -1.66}], "in_r²SCAN": {"bader_charge_without_and_with_the_hole_e": [-1.19, -0.69], "species'_gain_of_bader_electrons_with_the_hole": 0.47, "range_of_the_like_atoms'_initial-state_shifts_from_this_one_eV": [0.0, 0.13], "correction_for_the_hole's_images_already_included_eV": -0.19}}, {"line": "Ru 3d5/2", "atom": "Ru5", "which_is": "surface Ru bonded to O and 9 Ru, and to Hf of the species", "atoms_like_it_with_itself": 1, "bond_lengths_ang": {"O": [2.08], "Ru": "2.50 to 2.82", "species Hf": [2.79]}, "height_over_the_clean_face's_outermost_heavy_atom_ang": -1.3, "binding_energy_eV": {"r²SCAN": 279.79, "RPBE": 279.81, "PBEsol": 279.81}, "shifts": [{"from": "the substrate's own line", "eV": {"r²SCAN": -0.2, "RPBE": -0.19, "PBEsol": -0.18}, "initial-state_part_in_r²SCAN_eV": -0.22, "final-state_part_in_r²SCAN_eV": 0.02}], "in_r²SCAN": {"bader_charge_without_and_with_the_hole_e": [0.03, -0.27], "correction_for_the_hole's_images_already_included_eV": 0.0}}, {"line": "O 1s", "atom": "O6", "which_is": "surface O bonded to 3 Ru, and to Hf of the species", "atoms_like_it_with_itself": 1, "bond_lengths_ang": {"Ru": [2.06, 2.06, 2.08], "species Hf": [2.2]}, "height_over_the_clean_face's_outermost_heavy_atom_ang": 0.1, "binding_energy_eV": {"r²SCAN": 530.45, "RPBE": 530.52, "PBEsol": 530.77}, "in_r²SCAN": {"bader_charge_without_and_with_the_hole_e": [-1.02, -0.73], "correction_for_the_hole's_images_already_included_eV": 0.0}}, {"line": "Ru 3d5/2", "atom": "Ru7", "which_is": "surface Ru bonded to 9 Ru, and to O of the species", "atoms_like_it_with_itself": 2, "bond_lengths_ang": {"Ru": "2.60 to 2.75", "species O": [2.16]}, "height_over_the_clean_face's_outermost_heavy_atom_ang": -1.2, "binding_energy_eV": {"r²SCAN": 279.77, "RPBE": 279.79, "PBEsol": 279.82}, "shifts": [{"from": "the substrate's own line", "eV": {"r²SCAN": -0.23, "RPBE": -0.21, "PBEsol": -0.18}, "initial-state_part_in_r²SCAN_eV": -0.17, "final-state_part_in_r²SCAN_eV": -0.06}], "in_r²SCAN": {"bader_charge_without_and_with_the_hole_e": [0.2, -0.1], "correction_for_the_hole's_images_already_included_eV": 0.0}}], "agreement_of_the_functionals": {"shifts_whose_sign_they_agree_on": 6, "shifts_whose_sign_they_disagree_on": 0, "their_mean_span": "0.11 eV, or 18% of the shifts' mean size"}, "clean_face's_top_atoms'_binding_energies_in_r²SCAN_eV": ["O bonded to 3 Ru, 0.0 Å deep: 530.12", "Ru bonded to O and 9 Ru, 1.1 Å deep: 280.10", "Ru bonded to 9 Ru, 1.2 Å deep: 279.49", "Ru bonded to 12 Ru, 3.2 Å deep: 280.20"], "structure": {"about": "In Å, with z along the outward normal. The atoms with lines are numbered, and the rest of the species and the slab's nearest atoms follow.", "cell_ang": [[10.788, 0.0, 0.0], [-5.394, 9.343, 0.0], [0.0, 0.0, 22.0]], "atoms": ["Hf1 0.00 0.00 0.00", "O2 1.10 -1.76 -0.56", "C3 -2.73 -1.58 0.89", "O4 1.03 0.59 1.52", "Ru5 0.11 0.06 -2.79", "O6 1.46 0.84 -1.41", "Ru7 1.47 -2.21 -2.64", "C -1.68 2.58 0.43", "O -0.98 1.84 -0.56", "H -2.76 2.42 0.34", "H -1.36 2.26 1.43", "H -1.47 3.65 0.32", "O -1.53 -0.89 0.73", "H -3.56 -1.03 0.43", "H -2.67 -2.57 0.43", "H -2.95 -1.71 1.96", "C 2.22 1.27 1.81", "H 2.88 0.63 2.41", "H 2.00 2.18 2.39", "H 2.75 1.56 0.90", "C 1.41 -2.74 0.43", "H 1.29 -2.31 1.43", "H 0.73 -3.60 0.34", "H 2.44 -3.08 0.32", "Ru 2.93 0.05 -2.63", "Ru 1.50 2.50 -2.63", "Ru -1.18 2.38 -2.64", "Ru -1.22 0.86 -4.75", "Ru 0.13 -1.49 -4.75", "Ru 1.52 0.87 -4.81", "Ru -2.47 0.03 -2.64", "Ru -1.22 -2.16 -2.64", "Ru 2.86 -1.47 -4.71", "Ru 1.50 -3.83 -4.70", "O -1.19 5.54 -1.48", "O -3.89 0.85 -1.50", "O -1.20 -3.80 -1.50", "Ru 4.19 -2.16 -2.62", "Ru 0.23 -4.64 -2.62", "Ru 2.77 -4.63 -2.62", "Ru 1.49 -6.83 -2.63", "Ru 1.49 7.09 -2.71", "Ru 4.19 2.42 -2.71", "Ru 0.23 4.71 -2.62"]}, "run_times": ["the ground state of a slab in VASP, in PBEsol and then RPBE and then r²SCAN (89 atoms): 2,216 s on 16 vCPUs (AMD EPYC).", "a core hole of a slab in VASP, in PBEsol and then RPBE and then r²SCAN, 7 runs (89 atoms): 1,582 to 6,046 s each on 16 vCPUs (AMD EPYC, Intel Xeon)."]}